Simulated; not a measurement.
{"formula": "ZnMnCr2F8", "space_group": "C2/m", "property": "orbital make-up of the electronic states", "method": {"name": "r²SCAN+U (U = 1.7 eV on Mn and 1 eV on Cr), with Löwdin's projections of the states", "program": "our DFT code", "known_error": "In our tests on eleven compounds of Cr to Ni, VASP's U, which acts on other orbitals than our DFT code's, gave the d states 1 to 9 points more of the valence edge, in one made the lowest empty state another band's, and moved the d states' centre up by up to 0.4 eV and the anion's p down by up to 0.6 in the five where those were compared, while another choice of orbitals often changes a share by 10 to 60% of itself."}, "notes": ["Our DFT code projects the states on free atoms' orbitals, made orthogonal by Löwdin's method, and our own script averages over energy, so counts and shares are approximate.", "A shell's centre is the mean energy of the middle 80% of its filled states, over all its element's atoms, and its marks are the means around their 10% and 90% points. Its count includes its share of the bonds, so a formally empty shell has one too.", "What a shell has below the lowest energy that is counted, as in the 2s bands of N, O and F, is left out, so its count can be short.", "In our tests against measurement (in arXiv:1505.05245 and arXiv:2007.11150), r²SCAN put the d states of Zn and Cd 1.6 to 3.2 eV too high.", "Energies are from the valence-band top, and states are counted down to −12 eV, or −17 for Zn 3d. A shell may have gaps between its marks, so its centre is a mean and needn't be a level. Weight in a distant band can pull a mark far out, and the centre too.", "The U lowers the filled states of the shell that it acts on and raises the empty ones, so these figures depend on its size.", "The shares of the highest filled and the lowest empty state are means over any states that are degenerate with them. Those within 0.3 eV can differ, since a flatter band nearby can outweigh that state.", "The remaining notes are on the crystal's structure and ground state.", "In our tests on five chlorides and bromides, the gap in r²SCAN with a U was up to 1.5 eV too narrow. We have tested no fluoride, whose gap may be several eV too narrow.", "r²SCAN+U can choose the wrong magnetic order, or give one to a crystal that really has none."], "caution": "Some of these results are doubtful; see the notes after them.", "structure": {"cell": {"a": 6.852, "b": 6.616, "c": 6.707, "beta": 94.84}, "sites": [["Zn", "2a", 0, 0, 0], ["Mn", "2c", 0, 0, 0.5], ["Cr", "4i", 0.4958, 0, 0.2455], ["F", "4i", 0.2893, 0, 0.0203], ["F", "4i", 0.3018, 0, 0.5256], ["F", "8j", 0.0004, 0.1976, 0.2418]], "relaxed_in": "r²SCAN+U (U = 1.7 eV on Mn and 1 eV on Cr)", "starting_structure": "a calculated one from the Alexandria database"}, "values": {"filled_shells": {"Zn 3d": {"electrons_per_atom": 10.0, "centre_eV": -6.49, "lower_mark_eV": -8.1, "upper_mark_eV": -4.5}, "Mn 3d": {"electrons_per_atom": 5.1, "centre_eV": -3.65, "lower_mark_eV": -7.0, "upper_mark_eV": -2.1}, "Cr 3d": {"electrons_per_atom": 4.3, "centre_eV": -1.59, "lower_mark_eV": -6.6, "upper_mark_eV": -0.1}, "F 2p": {"electrons_per_atom": 5.7, "centre_eV": -6.32, "lower_mark_eV": -7.9, "upper_mark_eV": -4.8}}, "shares_within_0.3_eV_of_the_valence_band_top_percent": {"Cr 3d": 82, "F 2p": 11, "the rest": 7}, "shares_within_0.3_eV_of_the_conduction_band_bottom_percent": {"Cr 3d": 40, "F 2p": 5, "Mn 3d": 2, "the rest": 53}, "shares_of_the_highest_filled_state_percent": {"Cr 3d": 81, "F 2p": 12, "the rest": 7}, "shares_of_the_lowest_empty_state_percent": {"F 2p": 2, "Cr 3d": 1, "Mn 3d": 1, "the rest": 96}, "other_spins_edge_below_the_valence_band_top_eV": 1.9, "other_spins_edge_above_the_conduction_band_bottom_eV": 0.02, "top_and_bottom_have_opposite_spins": true}, "ground_state": {"method": "r²SCAN+U", "program": "our DFT code", "energy_above_hull_meV_per_atom": 45, "magnetic_order": "ferrimagnetic", "kind_of_order_is_decided_in_this_method": false}, "notes_on_the_results": {"notes": ["The rest of the states lies in shells that aren't named, such as most elements' outer s, or in no orbital, as between the atoms. At the conduction-band bottom it is so large that the named shells are a poor description. Most metals' empty p shells aren't projected on, so their neighbours' counts and shares take in part of that weight.", "The remaining notes are on the crystal's structure and ground state.", "The magnetic order is undecided, since the lowest states are too close to rank with confidence.", "The gap depends on the order: in r²SCAN+U and on the same k-points, another state, with opposed spins and no net moment, has a gap that is 0.06 eV wider.", "The electrons with a U may settle in several states, and this is the lowest that a search found in this cell."]}, "run_times": {"this_property": ["Our DFT code, r²SCAN+U single point with density of states (12 atoms, 144 k-points, 1,296-point k-mesh for the density of states, spin-polarised): 51 s on 16 vCPUs (AMD EPYC)."]}}